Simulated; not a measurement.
{"formula": "Rh2FeAl", "space_group": "P4/mmm", "property": "plasma frequency and Fermi velocity", "method": {"name": "r²SCAN", "program": "The DFT code and BoltzTraP2 26.3.1", "known_error": "In our tests on 28 metals, its plasma frequencies missed the measured ones by 13% in the median and were mostly too high, most of all in the magnets Fe and FeSn, at 1.7 and 2.6 times the measured."}, "notes": ["BoltzTraP2 interpolated the bands from 354 irreducible k-points. The sums over the Fermi surface are at 300 K, without spin–orbit coupling. The plasma frequency is Drude's, unscreened. All electrons are taken to have one mean free path λ, which isn't calculated. Correlations that make electrons heavier are left out.", "These are the figures of the magnetic order that is given, and can change much with that order.", "The remaining notes are on the crystal's structure and ground state.", "r²SCAN puts the magnetic metals Cr, Fe and Co too low in energy beside many of their compounds, so one that has been made can seem unstable, most of all where that element is among its competing phases.", "r²SCAN can give a metal moments that are too large, or that the real one lacks, and can choose the wrong order."], "structure": {"cell": {"a": 2.987, "c": 5.965}, "sites": [["Rh", "2g", 0, 0, 0.2521], ["Fe", "1c", 0.5, 0.5, 0], ["Al", "1d", 0.5, 0.5, 0.5]], "relaxed_in": "r²SCAN", "starting_structure": "a calculated one from the Open Quantum Materials Database"}, "values": {"plasma_frequency_eV": 4.67, "rms_fermi_velocity_1e5_m_per_s": 5.52, "resistivity_times_mean_free_path_1e-16_ohm_m2": 15.0, "lowest_plasma_frequency_eV": 3.86, "highest_plasma_frequency_eV": 5.03, "resistivity_times_mean_free_path_along_best_axis_1e-16_ohm_m2": 12.0, "resistivity_times_mean_free_path_along_worst_axis_1e-16_ohm_m2": 29.2, "spin_polarisation_of_current_percent": 44}, "ground_state": {"method": "r²SCAN", "program": "dft", "energy_above_hull_meV_per_atom": 20, "magnetic_order": "ferromagnetic"}, "notes_on_the_results": {"notes": ["The plasma frequency is 5.03 eV in the ab plane and 3.86 along c, with a root mean square of 4.67.", "The resistivity times λ is 12.0 × 10⁻¹⁶ Ω m² in the ab plane and 29.2 along c, with a harmonic mean of 15.0.", "The mean plasma frequency is 3.97 eV for the majority spin and 2.46 eV for the minority spin, which add in squares. In these sums the two spins have 0.11 and 0.26 states per eV and atom, with root-mean-square velocities of 8.59 and 3.48 × 10⁵ m/s. With one relaxation time, the current's spin polarisation is 44%, in favour of the majority spin.", "The remaining notes are on the crystal's structure and ground state.", "The crystal lies 20 meV per atom above another structure of this formula, one from the Materials Project in space group Fm-3m."]}, "run_times": {"this_property": ["r²SCAN single point with band energies (4 atoms, 3,872 k-points, bands at 135 k-points, spin-polarised): 34 s on 4 vCPUs (Intel Xeon).", "r²SCAN single point with band energies, 2 runs (4 atoms, 3,872 k-points, spin-polarised): 7 s (bands at 320 k-points) and 10 s (bands at 354 k-points) on 16 vCPUs.", "BoltzTraP2, band interpolation and Boltzmann transport, 2 runs (4 atoms, 9 bands): 28 s (135 irreducible k-points) and 29 s (354 irreducible k-points) on 4 vCPUs (AMD EPYC).", "Together these used 11 vCPU-minutes."]}}